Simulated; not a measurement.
{"step": "HCl* → Cl* + H*", "face": "Cu(111)", "about": "Part of a network of reactions for the thermal atomic layer deposition of Cu on itself. The slab was cut from the crystal at rev-vdW-DF2's lattice (a = 3.608 Å), and is 6.2 Å thick, with its lowest 50% of atoms held. In rev-vdW-DF2's tests of this slab with Cl, CO and an adatom, a finer k-mesh than the energies' moved an energy of adsorption by up to 0.02 eV (1.4%), a wider cell (where the site was the same) by 0.03 eV (2.2%), and more held layers by 0.04 eV (3.0%), where the percentages are of those energies' mean size.", "method": "Plane-wave PAW DFT in our DFT code. rev-vdW-DF2 made the structures and vibrations, from starts that learned potentials proposed, and r²SCAN+rVV10, optB88-vdW and RPBE are single points on those structures. optB88-vdW is close kin to rev-vdW-DF2, so their agreement shows little, and RPBE has no dispersion, so it binds large fragments too weakly. A star marks what is adsorbed. Each fragment is alone in its cell on a clean face, where a film that grows is crowded and rough. Energies are electronic, with no zero-point energy unless they say so. The slab is Cu64, with its lowest 32 atoms held, in a cell of 0.90 nm² by 22.5 Å, with a dipole correction. Its k-mesh is 2×2 shifted for structures and 4×4 shifted for energies, which are extrapolated from a Gaussian smearing of 0.2 eV. Each energy had a search for lower electronic states. rev-vdW-DF2's also tested for a magnet, and the other methods have spin only where it found one. Wavenumbers are with the slab held still, so by the reduced mass the stretch of a bond to one of its atoms is too low, by up to about half where that atom is much the lighter. Reactants and products are each at their lowest found, and apart, from runs that aren't among those timed here. Free molecules and solids were relaxed in rev-vdW-DF2 too, in cells and meshes of their own, and each method has one cutoff for them and the slab. Atoms count as bonded within 1.22 times the sum of their covalent radii plus 0.1 Å, and hollows of different stacking aren't told apart.", "search": "The learned potential PET-MAD began 18 scans and 40 guesses with the bonds half made, and refined the lowest, which it also tried at 24 other places. Another learned potential climbed from 32 copies of the lowest tops. DFT tried 3 of the lowest paths, and a lower one may exist. Moves between sites and conformers are taken to be faster than the step. One calculator jumped between all these structures, which is the likely cause of any warning on its trajectory's energy.", "known_errors": ["Against 15 barriers of small molecules on Ru, Rh, Ir and NiAl, derived from measurements (three are those of functionals that match molecular beams, one of them RPBE), the mean absolute error was 0.41 eV (46% of the mean size) in rev-vdW-DF2, 0.50 (55%) in r²SCAN+rVV10, 0.35 (39%) in optB88-vdW and 0.16 (18%) in RPBE. On average rev-vdW-DF2 put the 7 from the gas 0.56 eV (77%) too low, the 5 splittings on the surface 0.29 eV (31%) too low and the 3 recombinations 0.28 eV (22%) too high. In rev-vdW-DF2, 29 differences between them of over 0.2 eV (0.87 on average) were 58% off, and 86% had the right sign. So rev-vdW-DF2 missed our pass mark (0.2 eV and 25%, with differences under 50% off and 85% right in sign). RPBE met it. Trends between faces are barely tested. No measured case had a halogen, a precursor or a large ligand, or was on Mo or a silicide.", "A random 162 steps were searched again on PET-MAD alone, about three times as hard and from another seed. In rev-vdW-DF2 its top was over 0.1 eV lower (about 14% of a typical barrier) in 24, and that much higher in 11. Only 10 of the lower ones were converged saddles that lead to the products, and those were at most 0.5 eV lower.", "As a test of the program alone, VASP made r²SCAN+rVV10 single points on the same structures for 1099 steps of smaller fragments without spin. Its barriers differed from our DFT code's by a mean 0.004 eV (0.6% of their mean size), and by at most 0.03."], "outcome": "The top is a saddle that was converged on DFT's forces, with a negative curvature along its mode. DFT relaxations from its two sides gave the structures before and after it. Those could stop at 0.05 eV/Å, so either may be a shelf and no true minimum.", "top_above_the_reactants_eV": {"rev-vdW-DF2": 0.21, "r²SCAN+rVV10": 0.1, "optB88-vdW": 0.25, "RPBE": 0.44, "range": "0.34 eV, 136% of their mean size (0.15 eV without RPBE)"}, "top_above_the_free_molecule_eV": {"rev-vdW-DF2": 0.02, "r²SCAN+rVV10": -0.15, "optB88-vdW": 0.03, "RPBE": 0.49, "range": "0.64 eV, 371% of their mean size (0.18 eV without RPBE)", "signs": "differ, but only by RPBE's"}, "reaction_energy_eV": {"rev-vdW-DF2": -1.12, "r²SCAN+rVV10": -1.51, "optB88-vdW": -1.08, "RPBE": -0.76, "range": "0.75 eV, 67% of their mean size (0.43 eV without RPBE)", "signs": "agree"}, "rates": {"about": "By transition-state theory, at kT/h over the highest in free energy of the top and the two sides, with no tunnelling, diffusion or count of equivalent paths. Where two fragments meet, a constant is per site, and is to be multiplied by both coverages. The adsorbate's atoms vibrate harmonically on a rigid slab, with imaginary modes and those under 50 cm⁻¹ raised to that, which understates the entropy of what is loosely bound.", "°C": [200, 300, 400], "forward": {"rev-vdW-DF2_zero_point_change_to_the_top_eV": -0.1, "rev-vdW-DF2_prefactor_over_the_top_at_300_°C_per_s": "5.8e+11", "log10_rate_constant_per_s": {"rev-vdW-DF2": [10.5, 10.8, 10.9], "r²SCAN+rVV10": [11.7, 11.7, 11.8], "optB88-vdW": [10.1, 10.4, 10.6], "RPBE": [8.1, 8.7, 9.2], "range": [3.6, 3.0, 2.6], "range_without_RPBE": [1.6, 1.3, 1.2]}}, "backward": {"rev-vdW-DF2_zero_point_change_to_the_top_eV": -0.11, "rev-vdW-DF2_prefactor_over_the_top_at_300_°C_per_s": "5.0e+13", "log10_rate_constant_per_s": {"rev-vdW-DF2": [0.6, 2.9, 4.6], "r²SCAN+rVV10": [-2.3, 0.6, 2.6], "optB88-vdW": [0.6, 2.9, 4.6], "RPBE": [2.0, 4.1, 5.6], "range": [4.3, 3.5, 3.0], "range_without_RPBE": [2.9, 2.3, 2.0]}}, "from_the_gas": {"about": "Of an ideal gas that is trapped at every collision, and then either leaves or takes this step, on 15 sites a nm².", "collisions_per_site_and_s_at_10_Pa": [13000.0, 12000.0, 11000.0], "log10_chance_per_collision": {"rev-vdW-DF2": [-1.2, -1.2, -1.2], "r²SCAN+rVV10": [-0.1, -0.2, -0.2], "optB88-vdW": [-1.3, -1.3, -1.2], "RPBE": [-6.1, -5.3, -4.6], "range": [6.0, 5.1, 4.4], "range_without_RPBE": [1.2, 1.1, 1.0]}}}, "in_rev-vdW-DF2": {"apart": {"HCl*": "no bond to the slab", "Cl*": "Cl to 3 Cu", "H*": "H to 3 Cu"}, "along_the_path": {"before": {"eV_against_the_top_on_the_structures_mesh": -0.18, "parting_Cl1–H2_Å": 1.32, "bonded": "no bond to the slab"}, "top": {"eV_against_the_top_on_the_structures_mesh": 0.0, "parting_Cl1–H2_Å": 1.61, "bonded": "Cl to 1 Cu"}, "after": {"eV_against_the_top_on_the_structures_mesh": -1.22, "parting_Cl1–H2_Å": 3.03, "bonded": "Cl to 3 Cu; H to 3 Cu"}}, "at_the_top": {"bonds_to_the_slab_Å": {"Cl1–Cu(s)": [2.46]}, "own_bonds_Å": {"Cl1–H2": 1.61}, "bader_charge_e": -0.32, "bader_charges_e": {"Cl1": -0.4, "H2": 0.08}, "work_function_eV": {"clean": 5.02, "with_it": 5.29}, "d_band_centre_of_the_bonded_atoms_when_clean_eV": -2.44, "largest_move_of_a_slab_atom_Å": 0.08, "wavenumbers_cm-1": "695i 33 65 182 428 598", "structure_Å": "Cl1 0.00 0.00 2.48; H2 0.01 1.04 1.26; Cu(s) 0.01 -0.53 0.07"}}, "notes": ["No barrier was sought between the gas and its adsorbed state."], "run_times": ["a search for a fragment's poses with the learned potential PET-MAD (66 atoms): 85 s on 16 vCPUs (AMD EPYC).", "a search for a step's saddles with the learned potential PET-MAD (66 atoms): 827 s on 16 vCPUs (Intel Xeon).", "rev-vdW-DF2 search for a saddle and its ends in our DFT code, with the learned potential PET-MAD choosing the steps, 2 runs (66 atoms): 292 to 423 s each on 16 vCPUs (AMD EPYC).", "rev-vdW-DF2 relaxation of a slab in our DFT code (64 atoms): 33 s on 16 vCPUs (AMD EPYC).", "rev-vdW-DF2 single point on a slab in our DFT code, with a search for lower electronic states, 3 runs (64 to 66 atoms): 61 to 416 s each on 16 vCPUs (AMD EPYC, Intel Xeon).", "r²SCAN+rVV10 single point on a slab in our DFT code, with a search for lower electronic states, 2 runs (64 to 66 atoms): 156 to 207 s each on 16 vCPUs (AMD EPYC).", "optB88-vdW single point on a slab in our DFT code, with a search for lower electronic states, 2 runs (64 to 66 atoms): 45 to 51 s each on 16 vCPUs (AMD EPYC).", "RPBE single point on a slab in our DFT code, with a search for lower electronic states, 2 runs (64 to 66 atoms): 42 to 60 s each on 16 vCPUs (AMD EPYC).", "searches for saddles and their ends with a learned potential, and not DFT (66 atoms): 12 s on one shared H100.", "rev-vdW-DF2 force constants of an adsorbate by finite differences in our DFT code (66 atoms): 201 s on 16 vCPUs (AMD EPYC)."]}